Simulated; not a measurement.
{"material": "amorphous SiO₂/largely crystalline HfO₂ with an oxide layer of Tm, at 10.9×10¹⁴ cations/cm²", "family": "thinner and thicker dipole layers between amorphous silica and largely crystalline hafnia", "design": {"dopant": "Tm", "codopant": null, "share": 50, "cations": 12}, "added_cations_1e14_per_cm2": {"Tm": 10.88}, "method": "Learned potentials made this structure. NEP89 quenched the two films, and PET-MAD relaxed them, and then, with every mass set to 25 u, melted the middle of the stack at 5000 K, held it at 3200 K for 4.5 ps, cooled it to 1400 K in 9 ps and then to 100 K, and relaxed it. r²SCAN in our DFT code at 500 eV (PAW, Γ point, dipole correction) then relaxed it for up to 12 steps, towards 0.12 eV/Å. Atoms tagged 0 stayed where the potentials put them, and those tagged 2 moved as one body. The undoped stacks' and crystalline oxides' values were calculated beforehand in our DFT code, with the same PAW files. A threshold shift is the vacuum step of a blank, which is the same stack with a layer of HfO₂, less this stack's. The learned potential is poor for open 4f shells, so it melted Lu in place of Tm, and only the DFT relaxation tells the two apart. There Tm is trivalent, with its 4f electrons held in the core, so their levels are left out of the gap. The blank's layer has as many cations as this one. What HSE06 adds to the blank is taken from a blank with eight. No cell was tested for whether bonds still join the silica to the hafnia.", "check_against_measurements": "At this dose the method failed its check. With La, Al and Y, mean shifts from the blank were 0.37 V off, where predicting no shift gives 0.29, though the three came out in the measured order. From the stack with no layer, which wasn't the check's zero, they were 0.20 V off. The measured values were interpolated or scaled from other doses, and the other elements and quantities are unchecked at this one. No measured shift was compared for Tm.", "limits": "There is no silicon channel, gate metal or fixed charge, and the layer was put at the interface by hand. The potentials have no explicit long-range electrostatics. PET-MAD's energies favour large dipoles more than r²SCAN's do, so it probably exaggerates differences between layers. The slab's free faces can set its gap. The melt's height is fixed by an assumed volume for each oxide, which the added thickness mostly repeats.", "note": "This is one small glass. Its step scatters from glass to glass by 0.6 to 1.2 V, depending on the layer, so only the mean of many is a prediction. A state's shares are as our DFT code divides it among the atoms, and another division would give other shares.", "caution": "Some of these results are doubtful; see the notes after them.", "zero_of_the_shifts": "The blank only adds HfO₂ to HfO₂, which should shift nothing, yet its vacuum step lies 0.41 ± 0.05 V from that of the stack with no layer, for an unknown cause. So the zero of these shifts is unsure by about that much, and those from the blank were mostly more negative than the measured ones. This layer's mean shift is negative from the blank and positive from the stack with no layer, so the calculation doesn't show which way it moves a threshold.", "threshold_shift_of_all_cells_V": {"mean": -0.392, "standard_error": 0.08, "cells": 128, "mean_from_the_stack_with_no_layer": 0.018}, "r2SCAN": {"vacuum_step_hafnia_less_silica_eV": -1.352, "slab_gap_eV": 3.99, "highest_filled_state_shares": {"Si": 0.0, "O": 0.95, "Hf": 0.01, "Tm": 0.04}, "lowest_empty_state_shares": {"Si": 0.0, "O": 0.4, "Hf": 0.6, "Tm": 0.0}, "threshold_shift_V": 0.037, "largest_force_left_eV_per_angstrom": 0.113, "dopants": {"Tm": {"effective_coordination_number": 5.24, "oxygen_bond_angstrom": 2.218, "share_of_its_oxygens_on_Si": 0.34, "share_of_its_oxygens_on_Hf": 0.46}}, "Si_O_Si_bridges": 43, "oxygens_on_one_Si": 10, "O_O_bonds": 0}, "structure_from_the_learned_potentials": {"cell_angstrom": [10.5, 10.5, 30.0], "elements": "Si Si Si Si O Si O O O O O O O O Si O Si O O O O Si Si O Si O Si Si O Si O Si O O Si O O Si Si O Si O O O Si O Si O O O O O O O O Si O O O Si O O O O O O Si O O O Si O O O O Hf Hf Hf O O Hf O Hf O Hf O O Hf O O Hf Hf O O Hf Hf O O Hf Hf O O O O Hf O O Hf O Hf O O Hf O O O O O O O Hf O O O O Hf Hf O O O O O Hf Hf O O O O O O O O Hf Hf Tm Tm O O O O Tm Tm O O Tm Tm O O O Tm Tm O Tm O O O O Tm O Tm Tm O O O", "tags": "101101010100101010011001100100000010100100011100110111110010110101011110122222222111122111122121111111221112212121212212111211212211122212122222111111111111111111111111111111", "positions_angstrom": [[9.732, 6.446, 14.315], [0.029, 0.477, 6.092], [3.267, 3.723, 12.157], [1.254, 0.961, 9.643], [0.359, 4.674, 5.452], [9.027, 2.189, 10.822], [9.82, 3.483, 7.475], [7.569, 1.273, 11.125], [0.684, 6.24, 7.662], [8.727, 9.849, 9.852], [0.181, 1.954, 5.44], [3.672, 9.9, 7.744], [9.889, 7.608, 9.945], [10.15, 7.222, 5.464], [4.777, 3.772, 9.397], [7.643, 7.976, 5.541], [10.267, 6.276, 9.078], [6.54, 6.491, 7.34], [8.519, 3.264, 5.172], [5.812, 0.052, 9.281], [0.894, 10.498, 17.274], [5.299, 6.483, 8.351], [2.772, 0.63, 7.142], [4.396, 4.637, 12.881], [6.074, 1.2, 10.408], [7.267, 3.893, 7.394], [9.726, 9.904, 8.613], [1.233, 5.787, 11.762], [4.418, 3.445, 7.843], [9.18, 8.419, 5.968], [9.658, 9.838, 5.292], [4.358, 3.107, 6.273], [4.987, 6.878, 5.261], [2.139, 1.494, 8.37], [7.489, 8.199, 13.339], [1.559, 10.446, 6.3], [9.418, 2.361, 12.365], [0.732, 6.16, 6.032], [6.57, 6.749, 5.751], [5.188, 7.985, 8.962], [3.713, 6.039, 5.924], [9.44, 8.628, 7.587], [3.912, 6.239, 7.528], [5.879, 2.659, 9.783], [4.585, 9.474, 9.046], [4.966, 0.942, 11.589], [8.556, 4.02, 8.349], [9.779, 0.637, 7.536], [9.838, 5.106, 15.198], [7.902, 8.289, 11.747], [2.232, 6.563, 5.531], [10.366, 1.701, 10.035], [5.388, 5.292, 9.452], [10.34, 9.3, 11.992], [8.462, 3.309, 9.797], [9.256, 8.725, 10.97], [7.074, 5.351, 5.101], [8.817, 5.601, 8.672], [8.224, 6.839, 13.897], [9.993, 3.36, 5.863], [0.594, 5.497, 10.273], [2.218, 1.124, 10.942], [3.708, 4.437, 5.576], [0.759, 9.955, 9.234], [3.584, 1.677, 6.184], [1.746, 4.324, 12.256], [7.146, 3.866, 5.769], [3.627, 3.616, 10.546], [3.663, 9.549, 10.38], [1.09, 9.922, 14.702], [3.484, 0.214, 11.509], [5.812, 2.971, 5.539], [0.784, 0.174, 21.23], [0.731, 6.634, 24.846], [7.735, 6.634, 24.839], [4.234, 0.015, 23.369], [5.984, 2.679, 24.469], [7.734, 0.017, 23.37], [5.984, 4.15, 23.076], [9.486, 6.678, 22.884], [9.483, 2.679, 24.476], [6.231, 8.142, 18.871], [2.658, 1.474, 17.193], [2.818, 2.51, 18.951], [0.646, 9.414, 19.049], [5.985, 6.678, 22.883], [9.485, 4.15, 23.085], [4.215, 4.074, 19.678], [0.826, 7.964, 20.613], [5.629, 5.512, 19.018], [7.769, 9.597, 19.15], [7.734, 5.265, 23.366], [7.73, 3.827, 24.896], [0.7, 5.503, 21.304], [0.734, 5.267, 23.372], [0.549, 4.233, 19.643], [8.043, 2.962, 17.217], [9.548, 0.236, 19.283], [2.445, 6.728, 20.793], [2.546, 1.31, 20.74], [0.956, 2.632, 20.818], [10.19, 7.655, 15.35], [2.481, 1.43, 22.886], [2.483, 9.403, 23.085], [9.665, 1.496, 20.81], [9.602, 5.691, 19.349], [4.041, 7.916, 20.331], [0.732, 0.017, 23.372], [5.986, 1.427, 22.886], [6.024, 6.895, 20.643], [2.48, 6.681, 22.888], [4.297, 0.188, 21.24], [4.234, 5.266, 23.368], [0.33, 4.294, 17.66], [4.236, 6.632, 24.842], [4.304, 5.487, 21.246], [9.483, 9.401, 23.08], [4.235, 3.824, 24.894], [3.743, 10.321, 16.971], [5.985, 9.399, 23.079], [5.811, 1.445, 20.74], [7.688, 0.582, 21.066], [7.617, 5.618, 21.09], [0.733, 1.384, 24.847], [9.183, 3.18, 19.924], [9.386, 7.05, 20.764], [2.484, 2.679, 24.472], [6.016, 2.932, 19.347], [7.732, 9.076, 24.897], [0.731, 9.077, 24.897], [4.154, 2.72, 21.127], [5.07, 5.398, 15.452], [4.381, 9.234, 18.733], [2.483, 7.929, 24.473], [4.234, 9.074, 24.896], [0.734, 3.827, 24.899], [5.92, 7.977, 13.53], [7.734, 1.384, 24.846], [5.878, 0.246, 19.01], [4.233, 1.382, 24.841], [2.484, 4.152, 23.083], [9.483, 1.43, 22.89], [5.984, 7.928, 24.469], [9.483, 7.928, 24.47], [1.532, 8.492, 13.074], [9.664, 9.897, 15.786], [3.212, 2.461, 13.206], [7.844, 10.223, 17.188], [6.519, 2.068, 14.772], [8.077, 9.564, 14.082], [7.724, 4.392, 18.858], [9.964, 6.427, 17.307], [2.572, 10.265, 19.318], [1.16, 7.864, 17.82], [9.9, 3.187, 16.115], [2.34, 8.735, 16.261], [4.408, 2.422, 16.631], [2.889, 10.178, 12.881], [0.154, 6.392, 12.925], [1.305, 1.322, 13.795], [4.381, 6.596, 13.754], [2.754, 7.561, 14.593], [6.514, 1.552, 16.993], [7.69, 8.207, 20.912], [4.087, 7.839, 17.369], [9.303, 8.236, 18.875], [7.853, 5.992, 17.344], [7.964, 1.165, 13.523], [2.467, 5.21, 19.428], [5.822, 6.548, 17.118], [4.794, 3.346, 14.74], [1.581, 2.268, 15.688], [2.42, 6.864, 11.872], [9.604, 1.358, 14.865]]}, "structure_after_r2SCAN": {"cell_angstrom": [10.5, 10.5, 30.0], "elements": "Si Si Si Si O Si O O O O O O O O Si O Si O O O O Si Si O Si O Si Si O Si O Si O O Si O O Si Si O Si O O O Si O Si O O O O O O O O Si O O O Si O O O O O O Si O O O Si O O O O Hf Hf Hf O O Hf O Hf O Hf O O Hf O O Hf Hf O O Hf Hf O O Hf Hf O O O O Hf O O Hf O Hf O O Hf O O O O O O O Hf O O O O Hf Hf O O O O O Hf Hf O O O O O O O O Hf Hf Tm Tm O O O O Tm Tm O O Tm Tm O O O Tm Tm O Tm O O O O Tm O Tm Tm O O O", "tags": "101101010100101010011001100100000010100100011100110111110010110101011110122222222111122111122121111111221112212121212212111211212211122212122222111111111111111111111111111111", "positions_angstrom": [[9.652, 6.255, 14.039], [0.029, 0.477, 6.092], [3.191, 3.534, 12.003], [1.244, 0.934, 9.615], [0.359, 4.674, 5.452], [9.028, 2.16, 10.779], [9.82, 3.483, 7.475], [7.571, 1.238, 11.032], [0.684, 6.24, 7.662], [8.703, 9.806, 9.818], [0.181, 1.954, 5.44], [3.672, 9.9, 7.744], [9.965, 7.568, 9.943], [10.15, 7.222, 5.464], [4.751, 3.771, 9.382], [7.643, 7.976, 5.541], [10.276, 6.24, 9.05], [6.54, 6.491, 7.34], [8.519, 3.264, 5.172], [5.813, 0.079, 9.203], [0.982, 10.303, 17.037], [5.299, 6.483, 8.351], [2.772, 0.63, 7.142], [4.377, 4.418, 12.648], [6.064, 1.199, 10.352], [7.267, 3.893, 7.394], [9.726, 9.904, 8.613], [1.233, 5.609, 11.619], [4.418, 3.445, 7.843], [9.18, 8.419, 5.968], [9.658, 9.838, 5.292], [4.358, 3.107, 6.273], [4.987, 6.878, 5.261], [2.139, 1.494, 8.37], [7.412, 8.002, 13.16], [1.559, 10.446, 6.3], [9.438, 2.245, 12.318], [0.732, 6.16, 6.032], [6.57, 6.749, 5.751], [5.22, 7.989, 8.947], [3.713, 6.039, 5.924], [9.44, 8.628, 7.587], [3.912, 6.239, 7.528], [5.868, 2.689, 9.815], [4.608, 9.471, 9.011], [4.981, 0.885, 11.541], [8.556, 4.02, 8.349], [9.779, 0.637, 7.536], [9.823, 4.906, 14.883], [7.851, 8.169, 11.585], [2.232, 6.563, 5.531], [10.356, 1.679, 9.972], [5.357, 5.293, 9.461], [10.259, 9.294, 11.955], [8.463, 3.309, 9.794], [9.227, 8.668, 10.909], [7.074, 5.351, 5.101], [8.817, 5.601, 8.672], [8.13, 6.596, 13.623], [9.993, 3.36, 5.863], [0.592, 5.346, 10.147], [2.172, 1.038, 10.944], [3.708, 4.437, 5.576], [0.76, 9.928, 9.217], [3.584, 1.677, 6.184], [1.682, 4.149, 12.169], [7.146, 3.866, 5.769], [3.497, 3.508, 10.382], [3.676, 9.531, 10.328], [1.078, 9.699, 14.506], [3.494, 0.162, 11.481], [5.812, 2.971, 5.539], [0.821, -0.12, 20.842], [0.792, 6.335, 24.456], [7.795, 6.334, 24.449], [4.295, -0.284, 22.979], [6.044, 2.38, 24.079], [7.794, -0.283, 22.98], [6.044, 3.851, 22.687], [9.546, 6.379, 22.494], [9.543, 2.38, 24.086], [6.288, 7.895, 18.548], [2.648, 1.298, 16.848], [2.724, 2.269, 18.623], [0.696, 9.17, 18.769], [6.045, 6.378, 22.494], [9.545, 3.851, 22.695], [4.258, 3.802, 19.249], [0.885, 7.665, 20.278], [5.677, 5.252, 18.627], [7.82, 9.341, 18.848], [7.795, 4.965, 22.976], [7.79, 3.528, 24.507], [0.796, 5.185, 20.926], [0.795, 4.967, 22.982], [0.633, 3.924, 19.272], [8.076, 2.73, 16.891], [9.594, -0.024, 18.926], [2.508, 6.44, 20.404], [2.584, 1.032, 20.374], [0.988, 2.345, 20.508], [10.112, 7.458, 15.053], [2.541, 1.131, 22.497], [2.543, 9.104, 22.695], [9.71, 1.238, 20.438], [9.699, 5.409, 18.995], [4.118, 7.625, 20.002], [0.792, -0.282, 22.982], [6.046, 1.128, 22.496], [6.071, 6.616, 20.271], [2.54, 6.382, 22.498], [4.367, -0.081, 20.868], [4.294, 4.966, 22.978], [0.385, 4.03, 17.289], [4.296, 6.332, 24.452], [4.358, 5.171, 20.851], [9.543, 9.102, 22.69], [4.295, 3.525, 24.505], [3.821, 10.192, 16.7], [6.045, 9.1, 22.69], [5.862, 1.195, 20.38], [7.741, 0.288, 20.703], [7.671, 5.319, 20.694], [0.794, 1.085, 24.457], [9.253, 2.906, 19.535], [9.442, 6.769, 20.393], [2.544, 2.379, 24.082], [6.085, 2.656, 18.952], [7.793, 8.776, 24.507], [0.791, 8.777, 24.508], [4.197, 2.444, 20.7], [5.075, 5.226, 15.135], [4.447, 9.017, 18.44], [2.543, 7.63, 24.083], [4.295, 8.774, 24.506], [0.794, 3.528, 24.509], [5.842, 7.816, 13.332], [7.794, 1.085, 24.456], [5.927, 0.003, 18.692], [4.293, 1.083, 24.451], [2.544, 3.852, 22.693], [9.544, 1.131, 22.5], [6.044, 7.628, 24.079], [9.543, 7.629, 24.08], [1.488, 8.304, 12.895], [9.65, 9.638, 15.589], [3.177, 2.257, 13.014], [7.838, 10.003, 16.917], [6.482, 1.838, 14.578], [7.999, 9.318, 13.953], [7.785, 4.163, 18.512], [10.057, 6.171, 16.975], [2.64, 9.929, 19.043], [1.204, 7.639, 17.5], [9.899, 2.962, 15.768], [2.414, 8.576, 16.015], [4.396, 2.343, 16.442], [2.892, 10.004, 12.788], [0.111, 6.278, 12.679], [1.196, 1.067, 13.506], [4.306, 6.405, 13.453], [2.702, 7.35, 14.365], [6.495, 1.351, 16.784], [7.742, 7.913, 20.584], [4.156, 7.668, 17.048], [9.356, 7.979, 18.55], [7.926, 5.776, 17.028], [7.913, 0.922, 13.358], [2.53, 4.956, 19.015], [5.897, 6.367, 16.757], [4.792, 3.165, 14.512], [1.557, 2.056, 15.36], [2.453, 6.649, 11.717], [9.576, 1.064, 14.651]]}, "notes_on_the_results": {"known_limit": "Where our DFT code holds a lanthanide's 4f shell in the core, it uses pslibrary's PAW files with an added f projector. That projector was set by agreement with VASP, so a repeat in VASP isn't wholly independent. "}, "run_times": ["melt and quench of 2 cells with the learned potential PET-MAD, 64 runs (174 atoms): 3,238 to 5,021 s each on 4 vCPUs (AMD EPYC).", "r²SCAN relaxation in our DFT code, 128 runs (174 atoms): 156 to 1,093 s each on 16 vCPUs (AMD EPYC, Intel Xeon).", "HSE06 single point in our DFT code, 4 runs (174 atoms): 609 to 1,750 s each on 16 vCPUs (AMD EPYC, Intel Xeon)."]}